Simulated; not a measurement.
{"formula": "Eu2RuH6", "space_group": "Fm-3m", "property": "Mössbauer parameters", "of": {"nucleus": "99Ru"}, "method": {"name": "r²SCAN", "program": "dft", "known_error": "In our tests its isomer shifts missed 11 measured ones by 0.06 mm/s on average, of a range of 1.9."}, "notes": ["The parameters are for atoms at rest. Velocities are for the γ ray of 89.4 keV.", "The hyperfine field rests on the calculated magnetic order, leaves out its orbital and dipolar parts, which can be as large, and isn't given as a value. In our tests on two oxides, with parallel spins, it was 0.9 and 2.9 times the measured one.", "The isomer shift is against Ru metal, from the density at the nucleus by a straight line that is fitted to the measured shifts of 11 sites. Four of those are complex ions, which we calculated in salts of our own choice.", "The remaining notes are on the crystal's structure and ground state.", "r²SCAN can make the volume of a compound of divalent Eu 5% too small.", "r²SCAN puts europium's filled 4f states too high, so the real gap may be much wider than r²SCAN's.", "r²SCAN can choose the wrong magnetic order, or give one to a crystal that really has none."], "structure": {"cell": {"a": 7.469}, "sites": [["Eu", "8c", 0.25, 0.25, 0.25], ["Ru", "4a", 0, 0, 0], ["H", "24e", 0.2303, 0, 0]], "relaxed_in": "r²SCAN", "starting_structure": "a calculated one from the Materials Project"}, "values": {"sites": {"Ru": {"isomer_shift_mm_per_s": -0.18, "quadrupole_coupling_mm_per_s": 0, "contact_hyperfine_field_T": null}}}, "ground_state": {"method": "r²SCAN", "program": "dft", "energy_above_hull_meV_per_atom": 0, "magnetic_order": "ferromagnetic"}, "notes_on_the_results": {"notes": ["At Ru the calculation gives a contact hyperfine field of −6.0 T, counted as positive along the crystal's net spin moment.", "By Löwdin's projections, Ru's d orbitals hold 7.47 electrons. These counts move charge from anions to cations, so they compare only between sites with like neighbours, and to about 0.03 electron."]}, "run_times": {"this_property": ["r²SCAN single point with electric field gradients (9 atoms, 8×8×8 k-mesh, spin-polarised): 19 s on 4 vCPUs (AMD EPYC).", "r²SCAN single point (9 atoms, 8×8×8 k-mesh, spin-polarised): 13 s on 4 vCPUs (AMD EPYC).", "Together these used 2.1 vCPU-minutes."]}}